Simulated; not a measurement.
{"formula": "Hf2Fe2Al", "space_group": "Immm", "property": "Bader charges", "method": {"name": "r²SCAN, with Bader's analysis of the density", "program": "our DFT code", "known_error": "In our tests on over 100 crystals, our DFT code's and VASP's mean charges of an element differed by 0.01 e in the median, and by about 0.3 e at most, in perchlorates, where our DFT code's match a calculation with all the electrons."}, "notes": ["Sites are numbered by element in the order of the structure's list, and are given only where an element's atoms differ by 0.05 e or more.", "A range is over the atoms of one site, which the magnetic order or its distortion makes unlike.", "A Bader charge is not an oxidation state: in a salt it's usually smaller, and in an alloy it also counts how the atoms share the space.", "Our own script averages the atoms' charges, and gives any maximum of the density on a bond between two like atoms of a non-metal or metalloid to those atoms.", "Electrons between the atoms, as in an electride, count as an atom's unless the density has a maximum there.", "The values leave out spin–orbit coupling.", "The remaining notes are on the crystal's structure and ground state.", "r²SCAN puts the magnetic metals Cr, Fe and Co too low in energy beside many of their compounds, so one that has been made can seem unstable, most of all where that element is among its competing phases.", "r²SCAN can give a metal moments that are too large, or that the real one lacks, and can choose the wrong order."], "caution": "The crystal's structure or ground state is in some doubt; see the notes after the results.", "structure": {"cell": {"a": 4.011, "b": 5.2, "c": 7.784}, "sites": [["Hf", "4i", 0, 0, 0.2979], ["Fe", "4g", 0, 0.2843, 0], ["Al", "2b", 0, 0.5, 0.5]], "relaxed_in": "r²SCAN", "starting_structure": "a calculated one from the Alexandria database"}, "values": {"mean_charges_e": {"Hf": 1.33, "Fe": -1.73, "Al": 0.81}, "charges_of_unlike_sites_e": {"Al": {"from": 0.76, "to": 0.85}}, "mean_basin_volumes_Å3": {"Hf": 15.3, "Fe": 19.6, "Al": 11.6}}, "ground_state": {"method": "r²SCAN", "program": "our DFT code", "energy_above_hull_meV_per_atom": 148, "magnetic_order": "antiferromagnetic"}, "notes_on_the_results": {"notes": ["The remaining notes are on the crystal's structure and ground state.", "In its magnetic order, a distortion strains the crystal by up to 0.2% and shifts atoms by up to 0.03 Å, which is averaged out in the structure that is given."]}, "run_times": {"this_property": ["Our DFT code, r²SCAN single point with Bader charges (20 atoms, 360 k-points, spin-polarised): 2.5 min on 16 vCPUs (Intel Xeon)."]}}